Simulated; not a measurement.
{"formula": "HfTiFe2Ir2Al2", "space_group": "P-4m2", "property": "relaxed structure and formation energy", "method": {"name": "r²SCAN", "program": "dft", "known_error": "On alloys and other crystals with few anions or none in our tests, it missed measured formation enthalpies by 0.05 eV per atom and volumes by 1.5% on average. Its competing phases and elements may have used any of our builds. Put on one zero, their energies agreed within 0.13 meV per atom in nine of ten, but about one magnetic run in fifty ended in another state."}, "notes": ["A learned potential took the relaxation's first steps, and DFT finished it. No distortion of lower symmetry was looked for, except any that an order of spins or orbitals brings, so the crystal may be unstable against one.", "The values with spin–orbit coupling rest on a further run, with no atom moved. All the others leave it out.", "The hull is built from a list of measured and predicted phases of these elements, in the same method. Most of those were relaxed by a learned potential and then loosely by DFT, which in a few left the potential's cell as it was.", "In our tests the cohesive energies of 22 transition metals missed by 0.4 eV per atom on average, and a compound carries its elements' errors in proportion.", "A label such as Al1 counts that element's sites, in the structure's order.", "Our list of phases has no other structure of this formula, so none was compared.", "r²SCAN puts the magnetic metals Cr, Fe and Co too low in energy beside many of their compounds, so one that has been made can seem unstable, most of all where that element is among its competing phases. In our tests, the formation energies of CoSb, Co₂P, Zr₂Co, HfCo₂, FeGe, FeSi and Cr₃Si lay about 0.1 to 0.2 eV per atom above measured ones, but those of Pt's alloys with Cr or Fe (CrPt₃, FePt, FePt₃ and Fe₃Pt) lay about as far below.", "In an intermetallic compound, boride, carbide or silicide of a transition metal, the gap in r²SCAN can be too wide as well as too narrow."], "caution": "Some of these results are doubtful; see the notes after them.", "values": {"formation_energy_eV_per_atom": -0.743, "energy_above_hull_meV_per_atom": 33, "cohesive_energy_eV_per_atom": 5.97, "band_gap_eV": 0.55, "gap_is_direct": false, "least_direct_gap_eV": 0.57, "density_g_per_cm3": 11.65, "volume_Å3_per_atom": 13.83, "magnetic_order": "none", "formation_energy_with_spin_orbit_eV_per_atom": -0.741, "band_gap_with_spin_orbit_eV": 0.5, "least_direct_gap_with_spin_orbit_eV": 0.53, "dimensions_of_bonding": 3, "is_polar": false, "nearest_neighbours_Å": {"Fe–Al": 2.59, "Ir–Al": 2.59, "Ti–Fe": 2.59, "Ti–Ir": 2.59, "Hf–Ir": 2.65}, "neighbours": {"Hf": "4 Ir at 2.65 Å, 4 Fe at 2.65 Å and 6 Al (4 at 3.02 and 2 at 3.03 Å)", "Ti": "4 Fe at 2.59 Å, 4 Ir at 2.59 Å and 6 Al (4 at 3.02 and 2 at 3.03 Å)", "Fe": "2 Ti at 2.59 Å, 4 Al (2 at 2.59 and 2 at 2.65 Å), 2 Hf at 2.65 Å and 5 Ir (1 at 2.92 and 4 at 3.02 Å)", "Ir": "2 Ti at 2.59 Å, 4 Al (2 at 2.59 and 2 at 2.65 Å), 2 Hf at 2.65 Å and 5 Fe (1 at 2.92 and 4 at 3.02 Å)", "Al1": "4 Ir at 2.65 Å, 4 Fe at 2.65 Å, 4 Hf at 3.02 Å and 2 Ti at 3.03 Å", "Al2": "4 Fe at 2.59 Å, 4 Ir at 2.59 Å, 4 Ti at 3.02 Å and 2 Hf at 3.03 Å"}, "lowest_mixture_of_other_formulas": [{"formula": "TiFeIrAl", "space_group": "F-43m", "share_of_atoms": 0.5, "formation_energy_eV_per_atom": -0.789, "structure_is_from": "Alexandria"}, {"formula": "HfIrAl", "space_group": "Pnma", "share_of_atoms": 0.375, "formation_energy_eV_per_atom": -1.016, "structure_is_from": "OQMD"}, {"formula": "Fe", "share_of_atoms": 0.125}], "energy_above_that_mixture_meV_per_atom": 33}, "structure": {"cell": {"a": 4.273, "c": 6.06}, "sites": [["Hf", "1a", 0, 0, 0], ["Ti", "1c", 0.5, 0.5, 0.5], ["Fe", "2g", 0, 0.5, 0.2591], ["Ir", "2g", 0, 0.5, 0.741], ["Al", "1b", 0.5, 0.5, 0], ["Al", "1d", 0, 0, 0.5]], "relaxed_in": "r²SCAN", "before_relaxation": {"source": "a calculated one from the Open Quantum Materials Database", "space_group": "P-4m2", "cell": {"a": 4.291, "c": 6.09}, "sites": [["Hf", "1a", 0, 0, 0], ["Ti", "1c", 0.5, 0.5, 0.5], ["Fe", "2g", 0, 0.5, 0.2596], ["Ir", "2g", 0, 0.5, 0.741], ["Al", "1b", 0.5, 0.5, 0], ["Al", "1d", 0, 0, 0.5]]}}, "notes_on_the_results": {"notes": ["With a gap as narrow as this crystal's, r²SCAN can put the wrong valley lowest, as it does in Ge.", "The formation energy is relative to hcp Hf, ω-Ti (lower in r²SCAN than its usual form), ferromagnetic bcc Fe, fcc Ir and fcc Al.", "No moments survive from a start with parallel spins.", "The band gap is indirect, from Γ to M. The least direct gap lies at Γ."]}, "run_times": {"relaxation_and_ground_state": ["The learned potential PET-OMat, first guess at the structure, which DFT may not use (8 atoms): 7 s on 4 vCPUs (AMD EPYC).", "r²SCAN single point, 4 runs (8 atoms): from 8 s (96 k-points) to 19 s (432 k-points) on 4 vCPUs (AMD EPYC), summing to 60 s.", "r²SCAN relaxation (8 atoms, 150 k-points, 4 steps): 13 s on 4 vCPUs (Intel Xeon).", "r²SCAN single point with band energies, 2 runs (8 atoms, 192 k-points): 12 s (bands at 20 k-points) and 21 s (bands at 123 k-points) on 4 vCPUs (AMD EPYC).", "r²SCAN+SOC single point with band energies (8 atoms, 96 k-points, bands at 10 k-points): 20 s on 4 vCPUs (AMD EPYC).", "Together these used 8.9 vCPU-minutes."]}}